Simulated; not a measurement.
{"series": "OH replaced by Cl, on 4H-SiC(0001), with one OH on each top Si atom", "what_changes": "the coverage", "about": "These values are gathered from the members' own records, and the series may have further members that aren't given here. A pair of members is compared in the methods that have both. The methods disagree on it if two put it in opposite orders, each by more than any stated margin, and it's otherwise too close to tell if one is within that margin. Signs are counted likewise. A percentage is null where the mean size is within the margin. Agreement between methods doesn't show that they're right.", "quantities": [{"quantity": "the mean energy of OH(surface) + HCl(g) → Cl(surface) + H₂O(g), in eV", "methods_and_checks": ["r²SCAN+rVV10, on the lowest structures that a search on learned potentials and DFT's relaxations found. A mean or a change counts from the starting surface. RPBE, rev-vdW-DF2 and HSE06 are single points on the r²SCAN+rVV10 structures and lattice, and of those only rev-vdW-DF2 has dispersion. The cell keeps the untreated lattice, so a modified layer can be strained. Energies have no zero-point, thermal or spin–orbit terms, and none is a barrier. Against measurements, r²SCAN+rVV10 overbound atoms on metals by a mean 12% of their bonds (28% for halogens), where RPBE erred by 5%, and its shifts of levels were off by 38%. Both missed our marks. No binding energy was checked on a semiconductor. "]}, {"quantity": "the rise of the vacuum level over the slab's inside, in eV", "methods_and_checks": [{"for": ["1.0 per nm², or 1/12 for each (1×1) cell of the unreconstructed face", "3.1 per nm², or 1/4 for each (1×1) cell of the unreconstructed face", "6.1 per nm², or 1/2 for each (1×1) cell of the unreconstructed face"], "about": "r²SCAN+rVV10, on the lowest structures that a search on learned potentials and DFT's relaxations found. A mean or a change counts from the starting surface. RPBE, rev-vdW-DF2 and HSE06 are single points on the r²SCAN+rVV10 structures and lattice, and of those only rev-vdW-DF2 has dispersion. The cell keeps the untreated lattice, so a modified layer can be strained. Energies have no zero-point, thermal or spin–orbit terms, and none is a barrier. Against measurements, r²SCAN+rVV10 overbound atoms on metals by a mean 12% of their bonds (28% for halogens), where RPBE erred by 5%, and its shifts of levels were off by 38%. Both missed our marks. No binding energy was checked on a semiconductor. "}, {"for": ["9.2 per nm², or 3/4 for each (1×1) cell of the unreconstructed face", "12.2 per nm², or 1 for each (1×1) cell of the unreconstructed face"], "about": "r²SCAN+rVV10, on the lowest structures that a search on learned potentials and DFT's relaxations found. A mean or a change counts from the starting surface. RPBE, rev-vdW-DF2 and HSE06 are single points on the r²SCAN+rVV10 structures and lattice, and of those only rev-vdW-DF2 has dispersion. The cell keeps the untreated lattice, so a modified layer can be strained. Energies have no zero-point, thermal or spin–orbit terms, and none is a barrier. Against measurements, r²SCAN+rVV10 overbound atoms on metals by a mean 12% of their bonds (28% for halogens), where RPBE erred by 5%, and its shifts of levels were off by 38%. Both missed our marks. No binding energy was checked on a semiconductor. A rebuilt layer's shift of levels depends on the structure that its search ended in, which all the methods share. In 76 such layers a second search moved it by a mean 22% (0.24 eV) in r²SCAN+rVV10, and by up to 2 eV, with a change of sign. It moved 78 plain overlayers' shifts by a mean 4%, and seven of those by 0.05 to 0.5 eV."}], "members": [{"member": "1.0 per nm², or 1/12 for each (1×1) cell of the unreconstructed face", "note": "Its own record lists a doubt.", "r²SCAN+rVV10": 0.16, "RPBE": 0.15, "rev-vdW-DF2": 0.15, "HSE06": 0.15}, {"member": "3.1 per nm², or 1/4 for each (1×1) cell of the unreconstructed face", "note": "Its own record lists a doubt.", "r²SCAN+rVV10": 0.4, "RPBE": 0.38, "rev-vdW-DF2": 0.37, "HSE06": 0.39}, {"member": "6.1 per nm², or 1/2 for each (1×1) cell of the unreconstructed face", "note": "Its own record lists a doubt.", "r²SCAN+rVV10": 0.77, "RPBE": 0.73, "rev-vdW-DF2": 0.71, "HSE06": 0.75}, {"member": "9.2 per nm², or 3/4 for each (1×1) cell of the unreconstructed face", "note": "Its own record lists a doubt.", "RPBE": 0.79, "rev-vdW-DF2": 0.78, "HSE06": 0.82}, {"member": "12.2 per nm², or 1 for each (1×1) cell of the unreconstructed face", "note": "Its own record lists a doubt.", "RPBE": 0.95, "rev-vdW-DF2": 0.93, "HSE06": 0.97}]}, {"quantity": "the energy to take off SiCl(g), in eV", "methods_and_checks": ["r²SCAN+rVV10. Each value is one local removal from the lowest structure that a search found, with ligands from within 5 Å. What stays behind was only relaxed, so a value is an upper bound, and can jump by several eV between members with the atom that was within reach and how well its hole heals. All the methods share those structures, so their agreement doesn't make such a jump a trend in etching. None has been checked against a measurement. RPBE, rev-vdW-DF2 and HSE06 are single points on the r²SCAN+rVV10 structures and lattice, and of those only rev-vdW-DF2 has dispersion. The cell keeps the untreated lattice, so a modified layer can be strained. Energies have no zero-point, thermal or spin–orbit terms, and none is a barrier."], "members": [{"member": "1.0 per nm², or 1/12 for each (1×1) cell of the unreconstructed face", "note": "Bonds cut: 3 C–Si. It had 1 of its 1 ligand already. For this product no atom was tried with its neighbours' ligands, which could cost less. Its own record lists a doubt.", "r²SCAN+rVV10": 9.39, "RPBE": 7.78, "rev-vdW-DF2": 9.08, "HSE06": 9.1}, {"member": "3.1 per nm², or 1/4 for each (1×1) cell of the unreconstructed face", "note": "Bonds cut: 3 C–Si. It had 1 of its 1 ligand already. For this product no atom was tried with its neighbours' ligands, which could cost less. Its own record lists a doubt.", "r²SCAN+rVV10": 9.23, "RPBE": 7.55, "rev-vdW-DF2": 8.89, "HSE06": 8.91}, {"member": "6.1 per nm², or 1/2 for each (1×1) cell of the unreconstructed face", "note": "Bonds cut: 3 C–Si. It had 1 of its 1 ligand already. For this product no atom was tried with its neighbours' ligands, which could cost less. Its own record lists a doubt.", "r²SCAN+rVV10": 8.86, "RPBE": 7.16, "rev-vdW-DF2": 8.58, "HSE06": 8.55}, {"member": "9.2 per nm², or 3/4 for each (1×1) cell of the unreconstructed face", "note": "Bonds cut: 3 C–Si. It had 1 of its 1 ligand already. For this product no atom was tried with its neighbours' ligands, which could cost less. Its own record lists a doubt.", "RPBE": 6.75, "rev-vdW-DF2": 8.24, "HSE06": 8.2}, {"member": "12.2 per nm², or 1 for each (1×1) cell of the unreconstructed face", "note": "Bonds cut: 3 C–Si. It had 1 of its 1 ligand already. For this product no atom was tried with its neighbours' ligands, which could cost less. Its own record lists a doubt.", "RPBE": 6.59, "rev-vdW-DF2": 8.13, "HSE06": 8.05}]}, {"quantity": "the mean energy of OH(surface) + HCl(g) → Cl(surface) + H₂O(g), with the RPA, in eV", "methods_and_checks": ["r²SCAN+rVV10, as for the other mean energy. The RPA is exact exchange and the random-phase approximation's correlation on PBEsol's orbitals, in the DFT code, as single points without spin on the r²SCAN+rVV10 structures, and rSE adds renormalised single excitations. The slabs have one shifted k-point, or 2×2 where that needed a large correction, and 10 Å or more of vacuum, and the response a cutoff of 200 eV, with the DFT code's own corrections for the mesh and that cutoff. A 2×2 mesh moved three such energies by at most 2%, and six with large corrections by 1 to 22% (about 0.02 eV at most). 400 eV moved three on Si(100) by about 1%. These values haven't been checked against measurements."], "members": [{"member": "1.0 per nm², or 1/12 for each (1×1) cell of the unreconstructed face", "note": "Its own record lists a doubt.", "r²SCAN+rVV10": 0.4, "RPA+rSE": 0.41}, {"member": "3.1 per nm², or 1/4 for each (1×1) cell of the unreconstructed face", "note": "Its own record lists a doubt.", "r²SCAN+rVV10": 0.42, "RPA+rSE": 0.42}, {"member": "6.1 per nm², or 1/2 for each (1×1) cell of the unreconstructed face", "note": "Its own record lists a doubt.", "r²SCAN+rVV10": 0.48, "RPA+rSE": 0.46}]}, {"quantity": "the energy to take off SiCl₄(g), in eV", "methods_and_checks": ["r²SCAN+rVV10. Each value is one local removal from the lowest structure that a search found, with ligands from within 5 Å. What stays behind was only relaxed, so a value is an upper bound, and can jump by several eV between members with the atom that was within reach and how well its hole heals. All the methods share those structures, so their agreement doesn't make such a jump a trend in etching. None has been checked against a measurement. RPBE, rev-vdW-DF2 and HSE06 are single points on the r²SCAN+rVV10 structures and lattice, and of those only rev-vdW-DF2 has dispersion. The cell keeps the untreated lattice, so a modified layer can be strained. Energies have no zero-point, thermal or spin–orbit terms, and none is a barrier."], "members": [{"member": "6.1 per nm², or 1/2 for each (1×1) cell of the unreconstructed face", "note": "Bonds cut: 3 C–Si and 3 Si–Cl. It had 1 of its 4 ligands, and took 3 from other atoms. Its own record lists a doubt.", "r²SCAN+rVV10": 8.31, "RPBE": 5.13, "rev-vdW-DF2": 7.77, "HSE06": 7.05}, {"member": "9.2 per nm², or 3/4 for each (1×1) cell of the unreconstructed face", "note": "Bonds cut: 3 C–Si and 3 Si–Cl. It had 1 of its 4 ligands, and took 3 from other atoms. Its own record lists a doubt.", "RPBE": 3.24, "rev-vdW-DF2": 6.25, "HSE06": 5.64}, {"member": "12.2 per nm², or 1 for each (1×1) cell of the unreconstructed face", "note": "Bonds cut: 3 Si–Cl and 3 C–Si. It had 1 of its 4 ligands, and took 3 from other atoms. Its own record lists a doubt.", "RPBE": 2.9, "rev-vdW-DF2": 5.97, "HSE06": 5.36}]}, {"quantity": "the energy to take off CCl₄(g), in eV", "methods_and_checks": ["r²SCAN+rVV10. Each value is one local removal from the lowest structure that a search found, with ligands from within 5 Å. What stays behind was only relaxed, so a value is an upper bound, and can jump by several eV between members with the atom that was within reach and how well its hole heals. All the methods share those structures, so their agreement doesn't make such a jump a trend in etching. None has been checked against a measurement. RPBE, rev-vdW-DF2 and HSE06 are single points on the r²SCAN+rVV10 structures and lattice, and of those only rev-vdW-DF2 has dispersion. The cell keeps the untreated lattice, so a modified layer can be strained. Energies have no zero-point, thermal or spin–orbit terms, and none is a barrier."], "members": [{"member": "6.1 per nm², or 1/2 for each (1×1) cell of the unreconstructed face", "note": "Bonds cut: 4 C–Si and 4 Si–Cl. It had none of its 4 ligands, and took 4 from other atoms. Its own record lists a doubt.", "r²SCAN+rVV10": 14.29, "RPBE": 10.57, "rev-vdW-DF2": 13.06, "HSE06": 13.03}, {"member": "9.2 per nm², or 3/4 for each (1×1) cell of the unreconstructed face", "note": "Bonds cut: 4 C–Si and 4 Si–Cl. It had none of its 4 ligands, and took 4 from other atoms. Its own record lists a doubt.", "RPBE": 8.62, "rev-vdW-DF2": 11.34, "HSE06": 11.31}, {"member": "12.2 per nm², or 1 for each (1×1) cell of the unreconstructed face", "note": "Bonds cut: 4 Si–Cl and 4 C–Si. It had none of its 4 ligands, and took 4 from other atoms. Its own record lists a doubt.", "RPBE": 7.62, "rev-vdW-DF2": 10.51, "HSE06": 10.43}]}]}